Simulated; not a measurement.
{"material": "amorphous Si₀.₅Zr₀.₅O₁.₄₅N₀.₃₆ on GaN", "family": "amorphous insulators on GaN and silicon carbide", "design": {"channel": "GaN", "host": "Zr", "guest": "Si", "share": 0.5, "nitrogen": 0.2}, "what": "one cell of amorphous Si₀.₅Zr₀.₅O₁.₄₅N₀.₃₆", "formula": "Zr19N14O55Si19", "method": "Quenched from the melt with the learned potential PET-MAD, which also gave the vibrations, and relaxed with its cell in r²SCAN (our DFT code). The gap with vibrations is from one snapshot, so its difference from the gap at rest is noisy. A gap is at Γ. It passes over one filled level for every 20 anions, and up to as many empty ones that are spread over fewer than ten atoms. The optical permittivity is from r²SCAN in VASP.", "check_against_measurements": {"summary": "Barriers for holes were compared with 18 photoemission values from three groups, mostly of simple oxides on GaN. A change of insulator within one group's values was 0.63 eV off, against 1.03 eV for predicting no change, but among the metal oxides alone it was hardly better than predicting no change. Barriers for electrons failed the same check (1.6 eV off, no better than no change), and oxynitrides, the interface's own dipole and the other properties are unchecked.", "properties": {"barrier for holes": {"bar": "missed, with an error in a change of 0.63 eV, where 0.5 was allowed and predicting no change gives 1.03", "least_change_taken_as_resolved": "0.65 eV"}}, "failed": {"barrier for electrons": "an error in a change of 1.63 eV, against a bar of 0.50 and 1.60 for predicting no change"}}, "known_limit": "Against 12 measured cases on GaN and SiC, ten of this method's conduction edges were within about 0.8 eV, as often high as low. MgO's was about 3 eV too low, and that of an oxide of Al and Ti 1.5 eV too high. So a change in the barrier for electrons between insulators was no better than predicting none.", "caveats": ["By our own rule, a cell is partly crystallised if its cations' strongest Bragg peak is over half a perfect crystal's. Glassy ones have 0.15 to 0.4 of it, and some lie between.", "The hybrid's gaps of these glasses can miss those of real films by about 2 eV either way. Silica's is 9.9 eV against a measured 8.9 (Afanas'ev and Stesmans, 2000), and MgO's barriers on GaN are 2.3 eV for holes and 0.1 for electrons, against a measured 1.2 and 2.8 (Supardan and colleagues, 2019)."], "quench_ps": 14.4, "partly_crystallised": false, "density_g_cm3": 3.771, "optical_permittivity_zz": 3.581, "gap_ev": {"r2scan": 3.925, "hse06": 4.872, "dielectric_dependent_pbe0": 5.898, "dielectric_dependent_pbe0_with_vibrations": 6.087}, "cations": {"Si": {"anions_around": 4.0, "median_bond_angstrom": 1.652}, "Zr": {"anions_around": 5.895, "median_bond_angstrom": 2.14}}, "largest_force_left_ev_angstrom": 0.056, "structure_from_learned_potential": {"lattice_angstrom": [[11.386, 0.0, 0.0], [0.0, 11.386, 0.0], [0.0, 0.0, 11.386]], "sites_fractional": [["Zr", 0.6267, 0.1445, 0.8825], ["Si", 0.6986, 0.8368, 0.5406], ["Zr", 0.0899, 0.877, 0.1392], ["O", 0.7712, 0.825, 0.6637], ["Si", 0.0528, 0.1708, 0.0291], ["O", 0.9999, 0.3069, 0.6541], ["Si", 0.4727, 0.2015, 0.431], ["Zr", 0.4598, 0.5301, 0.7603], ["O", 0.2128, 0.9337, 0.9946], ["N", 0.246, 0.3735, 0.2035], ["O", 0.8727, 0.4697, 0.5393], ["Zr", 0.5647, 0.6283, 0.0671], ["O", 0.4727, 0.7783, 0.0337], ["O", 0.2264, 0.9829, 0.4615], ["O", 0.9052, 0.5225, 0.985], ["O", 0.4752, 0.004, 0.9356], ["O", 0.7659, 0.3345, 0.0721], ["N", 0.0226, 0.7032, 0.1723], ["Si", 0.3388, 0.6442, 0.4383], ["Zr", 0.1826, 0.5959, 0.1795], ["Si", 0.4334, 0.2402, 0.6875], ["Si", 0.6002, 0.0559, 0.614], ["O", 0.7753, 0.2654, 0.5047], ["O", 0.171, 0.5583, 0.0113], ["Zr", 0.3538, 0.0331, 0.0503], ["N", 0.3381, 0.3889, 0.9812], ["O", 0.0155, 0.8496, 0.5337], ["Si", 0.2604, 0.0538, 0.3407], ["Zr", 0.8755, 0.3474, 0.9332], ["O", 0.8606, 0.4344, 0.7767], ["O", 0.2925, 0.644, 0.5708], ["Zr", 0.7223, 0.7624, 0.2991], ["N", 0.5309, 0.1316, 0.717], ["N", 0.7051, 0.7273, 0.0087], ["O", 0.1598, 0.1794, 0.5926], ["O", 0.0442, 0.3271, 0.4368], ["Zr", 0.0769, 0.3187, 0.2672], ["O", 0.9119, 0.7108, 0.382], ["Zr", 0.6732, 0.3187, 0.2106], ["Zr", 0.1693, 0.6558, 0.6921], ["O", 0.7692, 0.2269, 0.8573], ["O", 0.5818, 0.9182, 0.5746], ["O", 0.0235, 0.0394, 0.0651], ["N", 0.144, 0.1426, 0.3021], ["Zr", 0.7826, 0.1135, 0.4215], ["Zr", 0.117, 0.9805, 0.5979], ["O", 0.7682, 0.408, 0.3283], ["O", 0.586, 0.1242, 0.4855], ["N", 0.6603, 0.7134, 0.4671], ["O", 0.1433, 0.0543, 0.7717], ["Si", 0.2902, 0.2891, 0.0841], ["O", 0.2805, 0.9662, 0.224], ["O", 0.6993, 0.9562, 0.8432], ["O", 0.6492, 0.4702, 0.5133], ["O", 0.039, 0.5464, 0.6693], ["O", 0.3178, 0.233, 0.7683], ["O", 0.7109, 0.9065, 0.1892], ["N", 0.5296, 0.5242, 0.9201], ["O", 0.1365, 0.3919, 0.8523], ["O", 0.4025, 0.2427, 0.5472], ["Si", 0.946, 0.6246, 0.2698], ["O", 0.024, 0.505, 0.2741], ["O", 0.284, 0.5621, 0.81], ["Si", 0.7947, 0.9478, 0.7352], ["Zr", 0.1454, 0.2315, 0.7689], ["Si", 0.6379, 0.0327, 0.1839], ["N", 0.7895, 0.9028, 0.4322], ["O", 0.3915, 0.1952, 0.1161], ["O", 0.8122, 0.6255, 0.2101], ["O", 0.5684, 0.7144, 0.2384], ["O", 0.9084, 0.1577, 0.2956], ["O", 0.1996, 0.1892, 0.0215], ["Si", 0.937, 0.8532, 0.4175], ["Zr", 0.4015, 0.8001, 0.214], ["Si", 0.2307, 0.4732, 0.9164], ["Zr", 0.6172, 0.8869, 0.9966], ["O", 0.4838, 0.3731, 0.7089], ["N", 0.534, 0.4308, 0.14], ["O", 0.4643, 0.5657, 0.4322], ["O", 0.5034, 0.9667, 0.1675], ["N", 0.9807, 0.0923, 0.4949], ["N", 0.0056, 0.9276, 0.3045], ["O", 0.9908, 0.816, 0.9833], ["O", 0.5057, 0.3161, 0.3515], ["O", 0.3662, 0.7703, 0.3834], ["Si", 0.0161, 0.0738, 0.3424], ["Si", 0.4901, 0.4003, 0.9954], ["Si", 0.9393, 0.4445, 0.6629], ["Zr", 0.0809, 0.9152, 0.8637], ["N", 0.1453, 0.8212, 0.7294], ["O", 0.3829, 0.606, 0.174], ["O", 0.3872, 0.1159, 0.3587], ["O", 0.6671, 0.064, 0.0464], ["N", 0.6695, 0.1422, 0.2729], ["O", 0.9286, 0.9628, 0.7703], ["Si", 0.7676, 0.403, 0.471], ["Si", 0.0385, 0.2278, 0.5348], ["O", 0.2583, 0.5608, 0.3547], ["O", 0.005, 0.2074, 0.8991], ["Si", 0.5854, 0.5961, 0.5146], ["O", 0.7454, 0.0529, 0.64], ["Zr", 0.8817, 0.6779, 0.0334], ["Zr", 0.4059, 0.452, 0.2726], ["O", 0.2339, 0.7651, 0.163], ["O", 0.5429, 0.2787, 0.9488], ["O", 0.0057, 0.2824, 0.1051], ["O", 0.5407, 0.6274, 0.6455]]}, "structure_after_r2scan": {"lattice_angstrom": [[11.277, 0.079, -0.057], [0.079, 11.212, 0.04], [-0.057, 0.04, 11.645]], "sites_fractional": [["Zr", 0.6274, 0.1426, 0.882], ["Si", 0.7005, 0.8336, 0.5428], ["Zr", 0.0856, 0.8794, 0.1372], ["O", 0.7722, 0.819, 0.6651], ["Si", 0.0533, 0.1729, 0.0302], ["O", 0.9982, 0.3062, 0.6499], ["Si", 0.475, 0.2029, 0.4344], ["Zr", 0.4655, 0.5307, 0.7671], ["O", 0.2099, 0.9385, 0.9967], ["N", 0.2415, 0.3774, 0.2023], ["O", 0.8663, 0.4711, 0.5422], ["Zr", 0.5636, 0.6254, 0.0704], ["O", 0.4676, 0.7767, 0.0345], ["O", 0.231, 0.9797, 0.4599], ["O", 0.9079, 0.5277, 0.9806], ["O", 0.4699, 0.0105, 0.936], ["O", 0.7675, 0.3455, 0.0746], ["N", 0.0183, 0.7043, 0.1693], ["Si", 0.3328, 0.6466, 0.4338], ["Zr", 0.1807, 0.5936, 0.1729], ["Si", 0.4332, 0.2419, 0.6853], ["Si", 0.6043, 0.0568, 0.614], ["O", 0.779, 0.262, 0.5007], ["O", 0.1716, 0.564, 0.0059], ["Zr", 0.3519, 0.0375, 0.0537], ["N", 0.3358, 0.3875, 0.9824], ["O", 0.0216, 0.8454, 0.5297], ["Si", 0.2665, 0.0514, 0.342], ["Zr", 0.8776, 0.3509, 0.9358], ["O", 0.8594, 0.4318, 0.7771], ["O", 0.2808, 0.6496, 0.5609], ["Zr", 0.721, 0.7582, 0.3048], ["N", 0.5331, 0.1317, 0.7152], ["N", 0.7002, 0.7269, 0.0081], ["O", 0.161, 0.1776, 0.592], ["O", 0.049, 0.3311, 0.4365], ["Zr", 0.0691, 0.3164, 0.2678], ["O", 0.9126, 0.7096, 0.3768], ["Zr", 0.6767, 0.322, 0.2096], ["Zr", 0.1683, 0.653, 0.6877], ["O", 0.7696, 0.2282, 0.8656], ["O", 0.5833, 0.9182, 0.5756], ["O", 0.0193, 0.0452, 0.0771], ["N", 0.15, 0.1428, 0.3033], ["Zr", 0.785, 0.111, 0.4151], ["Zr", 0.1234, 0.9776, 0.5948], ["O", 0.7631, 0.4143, 0.3324], ["O", 0.592, 0.1262, 0.4867], ["N", 0.6597, 0.71, 0.4703], ["O", 0.1439, 0.0526, 0.7669], ["Si", 0.2889, 0.2921, 0.0885], ["O", 0.2875, 0.9676, 0.2253], ["O", 0.6947, 0.9525, 0.84], ["O", 0.6422, 0.4641, 0.5177], ["O", 0.0343, 0.5463, 0.6704], ["O", 0.3154, 0.2373, 0.7622], ["O", 0.7213, 0.904, 0.2023], ["N", 0.5329, 0.5212, 0.9254], ["O", 0.1319, 0.3916, 0.854], ["O", 0.4039, 0.2458, 0.5471], ["Si", 0.9433, 0.6247, 0.2649], ["O", 0.0228, 0.5033, 0.2692], ["O", 0.2851, 0.5582, 0.8068], ["Si", 0.7932, 0.9426, 0.7367], ["Zr", 0.1418, 0.2314, 0.7657], ["Si", 0.6457, 0.0282, 0.1803], ["N", 0.7909, 0.9019, 0.4382], ["O", 0.3927, 0.1974, 0.1234], ["O", 0.8087, 0.6251, 0.207], ["O", 0.5678, 0.7117, 0.2386], ["O", 0.9183, 0.1719, 0.296], ["O", 0.2013, 0.1877, 0.0282], ["Si", 0.9393, 0.8526, 0.4168], ["Zr", 0.4001, 0.7995, 0.2129], ["Si", 0.2288, 0.4736, 0.9146], ["Zr", 0.6087, 0.8854, 0.9898], ["O", 0.4873, 0.3734, 0.7121], ["N", 0.5304, 0.428, 0.1418], ["O", 0.4595, 0.5662, 0.4349], ["O", 0.5098, 0.964, 0.1613], ["N", 0.9837, 0.0922, 0.4903], ["N", 0.0038, 0.9293, 0.3054], ["O", 0.9917, 0.8205, 0.9831], ["O", 0.5065, 0.3166, 0.354], ["O", 0.3639, 0.7725, 0.3778], ["Si", 0.0214, 0.0755, 0.3423], ["Si", 0.4888, 0.3975, 0.9995], ["Si", 0.934, 0.4445, 0.6635], ["Zr", 0.0847, 0.9134, 0.8607], ["N", 0.1493, 0.8207, 0.7285], ["O", 0.3815, 0.6052, 0.1739], ["O", 0.3938, 0.1127, 0.3634], ["O", 0.6746, 0.0541, 0.0441], ["N", 0.6753, 0.1405, 0.2677], ["O", 0.9272, 0.9562, 0.7751], ["Si", 0.7636, 0.4024, 0.4718], ["Si", 0.0399, 0.2293, 0.5319], ["O", 0.2553, 0.5625, 0.3492], ["O", 0.0083, 0.2029, 0.8999], ["Si", 0.5799, 0.5945, 0.5184], ["O", 0.7489, 0.0514, 0.6443], ["Zr", 0.88, 0.6836, 0.0312], ["Zr", 0.4032, 0.451, 0.2749], ["O", 0.2307, 0.7664, 0.1615], ["O", 0.5426, 0.273, 0.956], ["O", 0.0056, 0.2898, 0.0988], ["O", 0.5356, 0.6285, 0.646]]}, "run_times": ["r²SCAN and HSE06 on the channel's crystal in our DFT code (4 atoms): 11 s on 16 vCPUs (Intel Xeon).", "melt, quench and vibrations of the glass with PET-MAD, 6 runs (107 atoms): 1,983 to 2,077 s each on 4 vCPUs (AMD EPYC).", "r²SCAN relaxation of the glass in our DFT code, 6 runs (107 atoms): 164 to 730 s each on 16 vCPUs (AMD EPYC, Intel Xeon).", "levels of the glass in our DFT code, once with HSE06 and twice with dielectric-dependent PBE0, 6 runs (107 atoms): 337 to 569 s each on 16 vCPUs (Intel Xeon).", "melt and quench of the insulator on the channel with PET-MAD, 10 runs (289 atoms): 852 to 2,166 s each on 16 vCPUs (AMD EPYC, Intel Xeon).", "r²SCAN relaxation of the stack in our DFT code, 10 runs (379 atoms): 428 to 929 s each on 16 vCPUs (Intel Xeon)."]}